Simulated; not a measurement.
{"formula": "K3Na8Fe(NO3)2(SO4)6·6H2O", "space_group": "R-3", "property": "dielectric response", "method": {"name": "r²SCAN+U+rVV10 (U = 2.5 eV on Fe) finite displacements for the vibrations and the Born charges, by forces and Berry phases, and HSE06 perturbation theory for the electronic permittivity, at 0 K, in its magnetic order", "program": "dft", "known_error": "In our tests of this method on magnetic insulators in which HSE06 gave a value, most of them with a U, the electronic permittivity was typically 5% from the measured one (12 crystals, whose mean errors reached 10%), and the static one typically 7% (15, many measured at room temperature, whose mean errors reached 21%), but no tested crystal was molecular or hydrogen-bonded or was made of layers or chains."}, "notes": ["Perturbation theory here doesn't take r²SCAN with spin, so the electronic permittivity is HSE06's, on the same structure.", "Harmonic stretches of bonds to H lie several per cent above the real ones.", "Any group that turns in the real crystal, and would add to the static permittivity, is held here in one orientation.", "The indices and the reflectance, at normal incidence, hold well below the gap and above the vibrations, and the polarisability is by Clausius and Mossotti's relation. A single permittivity is a mean over directions, and the single index and the reflectance follow from the mean electronic permittivity. The principal indices are listed lowest first, and the birefringence is their spread.", "Tensors have x along a and y in the plane of a and b, and a Born tensor is that of the atom at its site's listed position, with a row for each direction of the field. An element's sites are numbered in the structure's order.", "The listed frequencies are harmonic, at Γ and transverse, with each degenerate set given once. Stability away from Γ wasn't calculated.", "The remaining notes are on the crystal's structure and ground state.", "In our tests on oxides, the gap in r²SCAN with a U missed measured ones by 0.5 eV on average, and was about as often too wide as too narrow.", "r²SCAN+U+rVV10 can choose the wrong magnetic order, or give one to a crystal that really has none."], "caution": "The crystal's structure or ground state is in some doubt; see the notes after the results.", "structure": {"cell": {"a": 10.745, "c": 24.734}, "sites": [["K", "9d", 0.5, 0, 0.5], ["Na", "6c", 0, 0, 0.3728], ["Na", "18f", 0.0251, 0.5031, 0.7423], ["Fe", "3b", 0, 0, 0.5], ["N", "6c", 0, 0, 0.0723], ["H", "18f", 0.0293, 0.7938, 0.693], ["H", "18f", 0.0612, 0.229, 0.6939], ["S", "18f", 0.0104, 0.498, 0.1109], ["O", "18f", 0.0045, 0.3924, 0.9193], ["O", "18f", 0.0281, 0.7439, 0.2522], ["O", "18f", 0.0554, 0.5251, 0.8354], ["O", "18f", 0.0465, 0.1631, 0.4496], ["O", "18f", 0.0638, 0.1348, 0.9279], ["O", "18f", 0.093, 0.8728, 0.6691]], "relaxed_in": "r²SCAN+U+rVV10 (U = 2.5 eV on Fe)", "starting_structure": "a measured one from the Crystallography Open Database"}, "values": {"static_permittivity": 5.07, "electronic_permittivity": 2.2, "ionic_permittivity": 2.87, "refractive_index": 1.48, "principal_refractive_indices": [1.452, 1.501, 1.501], "birefringence": 0.049, "reflectance_below_the_gap": 0.038, "electronic_polarisability_Å3_per_formula_unit": 56.4, "static_permittivity_tensor": [[5.37, 0, 0], [0, 5.37, 0], [0, 0, 4.47]], "electronic_permittivity_tensor": [[2.25, 0, 0], [0, 2.25, 0], [0, 0, 2.11]], "born_charges_e": [{"site": "K", "mean": 1.19, "tensor": [[1.51, 0.01, 0.06], [0, 1.08, -0.06], [0.01, 0.08, 0.98]]}, {"site": "Na1", "mean": 1.03, "tensor": [[0.96, 0.01, 0], [-0.01, 0.96, 0], [0, 0, 1.18]]}, {"site": "Na2", "mean": 1.08, "tensor": [[1.1, 0.12, -0.09], [0.11, 1.03, -0.06], [0.01, 0, 1.1]]}, {"site": "Fe", "mean": 3.68, "tensor": [[3.87, 0.46, 0], [-0.46, 3.87, 0], [0, 0, 3.31]]}, {"site": "N", "mean": 1.84, "tensor": [[2.67, 0.03, 0], [-0.03, 2.67, 0], [0, 0, 0.19]]}, {"site": "H1", "mean": 0.61, "tensor": [[0.41, 0.21, -0.2], [0.14, 0.71, -0.4], [-0.13, -0.37, 0.69]]}, {"site": "H2", "mean": 0.62, "tensor": [[0.83, -0.04, -0.47], [-0.01, 0.35, 0.03], [-0.4, 0.04, 0.69]]}, {"site": "S", "mean": 3.44, "tensor": [[3.87, 0.05, 0.09], [0.5, 3.43, 0.08], [0.57, 0.15, 3.02]]}, {"site": "O1", "mean": -1.41, "tensor": [[-1.51, 0.46, -0.58], [0.25, -1.35, 0.28], [-0.52, 0.36, -1.35]]}, {"site": "O2", "mean": -1.45, "tensor": [[-1.85, -0.38, 0.67], [-0.3, -1.14, 0.17], [0.63, 0.2, -1.34]]}, {"site": "O3", "mean": -1.28, "tensor": [[-1.19, -0.05, 0.43], [-0.1, -1.03, 0.16], [0.27, 0.1, -1.62]]}, {"site": "O4", "mean": -1.71, "tensor": [[-0.93, -0.06, -0.06], [-0.16, -3.04, 0.64], [0.03, 0.73, -1.17]]}, {"site": "O5", "mean": -0.99, "tensor": [[-0.74, 0.01, 0], [0.04, -1.83, 0.07], [0, 0.02, -0.4]]}, {"site": "O6", "mean": -1.07, "tensor": [[-0.94, -0.19, -0.04], [-0.17, -1.16, 0.02], [-0.02, 0.01, -1.12]]}], "infrared_active_frequencies_cm-1": [67, 70, 77, 79, 93, 93, 96, 101, 106, 114, 114, 122, 128, 132, 140, 142, 153, 154, 163, 169, 176, 176, 183, 187, 196, 199, 210, 212, 222, 231, 261, 261, 296, 297, 332, 339, 441, 445, 458, 460, 533, 543, 585, 592, 607, 610, 645, 654, 687, 711, 732, 780, 812, 827, 946, 972, 1040, 1052, 1073, 1158, 1167, 1194, 1200, 1423, 1681, 1681, 3504, 3511, 3527, 3531], "permittivity_that_each_adds": [0.08, 0.2, 0.07, 0.11, 0.0, 0.01, 0.01, 0.11, 0.02, 0.08, 0.0, 0.06, 0.01, 0.01, 0.0, 0.03, 0.04, 0.0, 0.01, 0.0, 0.27, 0.03, 0.04, 0.12, 0.32, 0.21, 0.03, 0.03, 0.03, 0.0, 0.02, 0.0, 0.31, 0.05, 0.01, 0.02, 0.0, 0.0, 0.0, 0.0, 0.01, 0.0, 0.03, 0.01, 0.02, 0.0, 0.01, 0.0, 0.0, 0.01, 0.0, 0.04, 0.01, 0.0, 0.11, 0.01, 0.06, 0.01, 0.0, 0.0, 0.03, 0.05, 0.05, 0.02, 0.01, 0.0, 0.0, 0.0, 0.01, 0.01], "other_optical_frequencies_cm-1": [61, 70, 77, 82, 85, 93, 110, 116, 122, 126, 134, 145, 147, 155, 163, 165, 172, 182, 188, 199, 199, 200, 219, 220, 239, 261, 261, 268, 325, 338, 441, 443, 460, 468, 506, 558, 594, 602, 603, 612, 639, 645, 650, 704, 732, 783, 831, 838, 946, 1002, 1036, 1074, 1127, 1156, 1167, 1194, 1199, 1407, 1678, 1701, 3509, 3510, 3518, 3525], "highest_polar_longitudinal_frequency_cm-1": 3557}, "measured": ["Measured: refractive index 1.449 (ungemachite, at 589 nm, along c)."], "ground_state": {"method": "r²SCAN+U+rVV10", "program": "dft", "energy_above_hull_meV_per_atom": 0, "magnetic_order": "ferromagnetic", "kind_of_order_is_decided_in_this_method": false}, "notes_on_the_results": {"notes": ["Of the 2.87 that the ions add to the mean permittivity, 0.32 comes from the vibration at 196 cm⁻¹ (kinetic energy 59% Na and 34% O), 0.31 from that at 296 cm⁻¹ (46% Fe, 38% O and 11% Na) and 0.27 from that at 176 cm⁻¹ (33% K, 30% O and 24% Na). The lowest vibration that adds 0.1 or more is at 70 cm⁻¹ (52% O, 21% K and 14% Na), and adds 0.20. The polar vibrations' mean frequency, weighted by what each adds and taken over inverse squares, is 143 cm⁻¹. That leaves out those under 70 cm⁻¹, which together add only 0.08.", "The lowest optical vibration's kinetic energy is 63% O, 21% Na and 13% S, and the highest one's 96% H.", "The structure's symmetry forbids piezoelectricity.", "For comparison, the crystal was relaxed again and calculated wholly in PBEsol, with a U of 3.5 eV on Fe, without dispersion forces. Its volume there is 3.1% larger. Its gap on the k-mesh is then 1.85 eV. That gives a mean electronic permittivity of 2.37 and a static one of 6.01, with the lowest vibration at 60 cm⁻¹. That relaxation, and any run in PBEsol with phonons or Berry phases, count in this record's times, but not in its values.", "The remaining notes are on the crystal's structure and ground state.", "The magnetic order is undecided, since the lowest states are too close to rank with confidence. The spins lie 10.3 Å or more apart and hardly couple, so they would be paramagnetic at all but the lowest temperatures."]}, "run_times": {"this_property": ["r²SCAN+U+rVV10 finite-difference Γ-point phonons with their ground state (68 atoms, 3×3×3 k-mesh, spin-polarised): 57 min on 16 vCPUs (Intel Xeon).", "r²SCAN+U+rVV10 single point with Berry-phase polarisation, 69 runs (68 atoms, 3×3×3 k-mesh, spin-polarised): 29 s to 2.5 min each on 16 vCPUs, summing to 91 min.", "HSE06 single point (68 atoms, 9 k-points, spin-polarised): 93 s on 16 vCPUs (Intel Xeon).", "HSE06 DFPT permittivity and Born charges with their ground state (68 atoms, 9 k-points, further k-points of its own for the field's response, spin-polarised): 14 min on 32 vCPUs (Intel Xeon).", "PBEsol+U single point (68 atoms, 16 k-points, spin-polarised): 32 s on 4 vCPUs (Intel Xeon 6975P-C).", "PBEsol+U relaxation (68 atoms, 16 k-points, spin-polarised, 8 steps): 82 s on 4 vCPUs (Intel Xeon 6975P-C).", "PBEsol+U relaxation (68 atoms, 4×4×4 k-mesh, spin-polarised, 2 steps): 27 s on 16 vCPUs (AMD EPYC).", "PBEsol+U single point with band energies (68 atoms, 4×4×4 k-mesh, bands at 14 k-points, spin-polarised): 3.3 min on 4 vCPUs (Intel Xeon Platinum 8488C).", "PBEsol+U single point with band energies (68 atoms, 4×4×4 k-mesh, bands at 6 k-points, spin-polarised): 28 s on 16 vCPUs (AMD EPYC).", "PBEsol+U DFPT Γ-point phonons, permittivity and Born charges with their ground state (68 atoms, 3×3×3 k-mesh, further k-points of its own for the field's response, spin-polarised): 16 min on 16 vCPUs (Intel Xeon).", "Together these used 52 vCPU-hours."]}}